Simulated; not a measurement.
{"formula": "ZnAlAsS", "space_group": "R3m", "property": "phonon spectrum", "method": {"name": "harmonic phonons by finite displacements in r²SCAN", "program": "The DFT code for the forces and phonopy 4.13 for the interpolation, with our own scripts for the force constants and sums", "known_error": "In our tests of r²SCAN on insulators without moments, the highest optical frequency at Γ, without any longitudinal shift, was typically 1.3% from the measured one (91 crystals) and the entropy at 298 K 1.2% (62), with nine in ten within about 6 and 4%, but one soft polar mode was 30% too low."}, "notes": ["The force constants are from frozen waves at 8 distinct wavevectors, on a superlattice that is at least 15 Å across.", "The LO–TO splitting is from Born charges and ε∞ found by perturbation theory with r²SCAN.", "The optical frequencies at Γ are without the shift of the longitudinal modes.", "The sums over the modes are given whether or not the crystal survives to each temperature, and leave out anharmonicity and thermal expansion.", "An instability between the calculated wavevectors could be missed, as could a weak one to a uniform strain.", "The Debye temperature is that of a Debye spectrum with the same mean frequency, and can lie far from the usual one, which rests on the sound waves.", "The dispersion's lines are in the reciprocal axes of the conventional cell, and run from Γ up to the wave that doubles the primitive cell. A point with * is interpolated, which is least sure for the lowest branches, and can make a real mode imaginary. At ζ = 0 the longitudinal modes have their shift for that direction.", "Wavevectors q are in the reciprocal axes of the conventional cell.", "The remaining notes are on the crystal's structure and ground state.", "The gap in r²SCAN is typically 20 to 30% too narrow, by our tests."], "structure": {"cell": {"a": 3.932, "c": 19.068}, "sites": [["Zn", "3a", 0, 0, 0], ["Al", "3a", 0, 0, 0.4972], ["As", "3a", 0, 0, 0.8733], ["S", "3a", 0, 0, 0.3762]], "relaxed_in": "r²SCAN", "starting_structure": "a calculated one from the Alexandria database"}, "values": {"has_imaginary_modes": false, "highest_frequency_cm-1": 453, "optical_frequencies_at_gamma_cm-1": [74, 74, 226, 233, 233, 264, 382, 382, 409], "highest_longitudinal_frequency_at_gamma_cm-1": 453, "frequencies_at_zone_boundary_cm-1": {"q = (0, 0, 3/2)": [58, 58, 63, 63, 129, 182, 232, 232, 288, 380, 380, 451], "q = (0, 1/2, 1)": [74, 74, 95, 104, 195, 232, 248, 265, 279, 370, 390, 408], "q = (1/2, 0, 1/2)": [86, 96, 103, 139, 179, 215, 247, 260, 287, 368, 381, 411]}, "dispersion_cm-1": {"(ζ, 0, 0)": {"ζ = 0": [0, 0, 0, 74, 75, 226, 233, 257, 264, 382, 409, 414], "ζ = 3/8*": [76, 87, 98, 128, 173, 223, 245, 253, 286, 369, 388, 406], "ζ = 3/4": [77, 80, 89, 115, 147, 201, 240, 252, 286, 371, 380, 425], "ζ = 9/8*": [46, 70, 79, 91, 110, 198, 235, 242, 282, 378, 387, 436], "ζ = 3/2": [74, 74, 95, 104, 195, 232, 248, 265, 279, 370, 390, 408]}, "(ζ, ζ, 0)": {"ζ = 0": [0, 0, 0, 74, 75, 226, 233, 257, 264, 382, 409, 414], "ζ = 1/6*": [63, 87, 110, 118, 145, 221, 245, 247, 283, 375, 391, 400], "ζ = 1/4": [82, 99, 129, 134, 172, 220, 248, 258, 284, 374, 376, 397], "ζ = 1/3*": [89, 99, 122, 143, 181, 222, 253, 264, 282, 368, 373, 397], "ζ = 1/2": [74, 74, 95, 104, 195, 232, 248, 265, 279, 370, 390, 408]}, "(0, 0, ζ)": {"ζ = 0": [0, 0, 0, 74, 74, 233, 233, 243, 265, 382, 382, 453], "ζ = 3/8*": [15, 15, 40, 75, 75, 233, 233, 233, 271, 381, 381, 453], "ζ = 3/4*": [31, 31, 74, 74, 78, 214, 233, 233, 280, 381, 381, 452], "ζ = 9/8*": [47, 47, 70, 70, 112, 194, 233, 233, 286, 380, 380, 451], "ζ = 3/2": [58, 58, 63, 63, 129, 182, 232, 232, 288, 380, 380, 451]}}, "density_of_states": {"bin_width_cm-1": 25, "percent_of_modes": [0, 1, 4, 16, 9, 5, 3, 4, 7, 9, 9, 8, 0, 0, 8, 11, 6, 1, 0]}, "mean_frequency_cm-1": 225, "mean_frequency_by_element_cm-1": {"Zn": 138, "Al": 322, "As": 185, "S": 257}, "debye_temperature_of_the_mean_frequency_K": 432, "widest_gap_cm-1": 80, "branch_groups": [{"branches": 9, "range_cm-1": [0, 288], "kinetic_energy_percent": {"Zn": 33, "As": 29, "S": 29}}, {"branches": 3, "range_cm-1": [368, 453], "kinetic_energy_percent": {"Al": 72, "S": 14, "As": 13}}], "zero_point_energy_meV_per_atom": 41.9, "vibrational_free_energy_meV_per_atom": {"50 K": 42, "100 K": 39, "200 K": 23, "298 K": -1, "600 K": -118, "1000 K": -331}, "vibrational_entropy_J_per_K_mol_atoms": {"50 K": 2.7, "100 K": 8.7, "200 K": 19.9, "298 K": 28.3, "600 K": 44.7, "1000 K": 57.2}, "isochoric_heat_capacity_J_per_K_mol_atoms": {"50 K": 5.5, "100 K": 12.3, "200 K": 19.6, "298 K": 22.2, "600 K": 24.2, "1000 K": 24.7}, "isochoric_specific_heat_at_298_K_J_per_g_K": 0.445, "mean_on_site_force_constant_N_per_m": {"Zn": 91, "Al": 185, "As": 195, "S": 137}, "rms_displacement_along_one_axis_at_298_K_Å": {"Zn": 0.107, "Al": 0.09, "As": 0.086, "S": 0.089}, "rms_displacement_along_one_axis_at_0_K_Å": {"Zn": 0.048, "Al": 0.051, "As": 0.041, "S": 0.05}, "rms_displacement_by_axis_at_298_K_Å": {"Zn": {"c": 0.098, "perpendicular to c": 0.111}, "Al": {"c": 0.091, "perpendicular to c": 0.09}, "As": {"c": 0.088, "perpendicular to c": 0.085}, "S": {"c": 0.084, "perpendicular to c": 0.092}}}, "ground_state": {"method": "r²SCAN", "program": "dft", "energy_above_hull_meV_per_atom": 3, "magnetic_order": "none"}, "notes_on_the_results": {"notes": ["The zone's boundary is listed only where a wave doubles the cell. The softest mode there has 45% of its kinetic energy on Zn, 28% on As, 16% on S and 11% on Al, and moves the atoms mostly perpendicular to c. Zn moves furthest."]}, "run_times": {"this_property": ["r²SCAN single point, 29 runs: from 8 s (4 atoms, 256 k-points) to 31 s (8 atoms, 128 k-points) on 4 vCPUs (AMD EPYC), summing to 10 min.", "r²SCAN single point, 28 runs (16 atoms, 64 k-points): 10 to 37 s each on 16 vCPUs (AMD EPYC), summing to 6.7 min.", "r²SCAN DFPT permittivity and Born charges with their ground state (4 atoms, 196 k-points, further k-points of its own for the field's response): 17 s on 4 vCPUs (AMD EPYC).", "phonopy, phonon spectrum and thermal properties from given force constants (4 atoms): 2 s on 4 vCPUs (AMD EPYC).", "phonopy, phonon density of states from given force constants (4 atoms): 2 s on 4 vCPUs (AMD EPYC).", "phonopy, phonon dispersion from given force constants (4 atoms): 1 s on 4 vCPUs (AMD EPYC).", "Together these used 2.5 vCPU-hours."]}}